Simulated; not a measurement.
{"formula": "GeSi", "space_group": "P-6m2", "property": "effective masses", "method": {"name": "r²SCAN without spin–orbit coupling or phonons, as the bare bands' conductivity masses, averaged over each edge's carriers at 300 K", "program": "The DFT code and BoltzTraP2 26.3.1", "known_error": "In our tests against HSE06 with spin–orbit coupling, r²SCAN's mean masses were 8% off for the electrons of 12 semiconductors and 13% off for the holes of nine, which were mostly too light."}, "notes": ["A carrier's mass is the harmonic mean over directions.", "The distance to the next band is the least at one k-point, among the states within 0.1 eV of the edge.", "Spin–orbit coupling splits a degenerate valence top, and can make the holes' density-of-states mass lighter.", "Coordinates of k are in the reciprocal axes of the conventional cell."], "caution": "The crystal's structure or ground state is in some doubt; see the notes after the results.", "values": {"electron_mass_mₑ": 0.38, "electron_masses_by_direction_mₑ": {"in the ab plane": 0.34, "along c": 0.49}, "electron_density_of_states_mass_mₑ": 2.0, "effective_density_of_conduction_states_at_300_K_per_cm3": 7.1e+19, "conduction_bottom_at": "near k = (0.5, 0, 0.41)", "distance_to_the_next_conduction_band_eV": 0.46, "hole_mass_mₑ": 0.36, "hole_masses_by_direction_mₑ": {"in the ab plane": 0.31, "along c": 0.53}, "hole_density_of_states_mass_mₑ": 0.57, "effective_density_of_valence_states_at_300_K_per_cm3": 1.1e+19, "valence_top_at": "Γ", "distance_to_the_next_valence_band_eV": 0.0}, "structure": {"cell": {"a": 3.907, "c": 6.454}, "sites": [["Ge", "2g", 0, 0, 0.191], ["Si", "2h", "1/3", "2/3", 0.3166]], "relaxed_in": "r²SCAN", "starting_structure": "a calculated one from the Alexandria database"}, "ground_state": {"method": "r²SCAN", "program": "dft", "energy_above_hull_meV_per_atom": 24, "magnetic_order": "none"}, "notes_on_the_results": {"notes": ["Two bands meet at the valence top.", "The remaining notes are on the crystal's structure and ground state.", "Another structure of this formula, one from the Materials Project in space group P2_1, lies 16 meV per atom below the crystal.", "At its size, the gap in r²SCAN is typically 20 to 40% too narrow, by our tests, and can be under half the real one."]}, "run_times": {"this_property": ["r²SCAN single point with band energies, 7 runs (4 atoms, 320 k-points): from 6 s (bands at 1 k-point) to 14 s (bands at 320 k-points) on 4 vCPUs (AMD EPYC), summing to 69 s.", "BoltzTraP2, band interpolation and Boltzmann transport (4 atoms, 4 bands, 622 irreducible k-points): 65 s on 4 vCPUs (Intel Xeon).", "Together these used 8.9 vCPU-minutes."]}}